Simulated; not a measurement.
{"formula": "Rb2TmYSe4", "space_group": "P2/m", "property": "effective masses", "method": {"name": "r²SCAN+rVV10 without spin–orbit coupling or phonons, as the bare bands' conductivity masses, averaged over each edge's carriers at 300 K", "program": "Our DFT code and BoltzTraP2 26.3.1", "known_error": "We have no test with 4f electrons in the core, and in our tests against HSE06 with spin–orbit coupling, r²SCAN's mean masses were 8% off for the electrons of 12 semiconductors and 13% off for the holes of nine, which were mostly too light."}, "notes": ["A carrier's mass is the harmonic mean over directions.", "The distance to the next band is the least at one k-point, among the states within 0.1 eV of the edge.", "Real 4f levels, which are left out, can lie within the gap, and then take the place of a band edge.", "Spin–orbit coupling splits a degenerate valence top, and can make the holes' density-of-states mass lighter.", "Coordinates of k are in the reciprocal axes of the conventional cell.", "The remaining notes are on the crystal's structure and ground state.", "Tm is calculated as trivalent, with its 4f electrons held in the core, so their moment and levels are left out. Its PAW file is pslibrary's, regenerated with an added f projector that was set by agreement with VASP.", "Tm's empty 4f level may really lie below the conduction band, and narrow the gap.", "The gap in r²SCAN+rVV10 is usually too narrow, unless a real 4f level lies inside it."], "structure": {"cell": {"a": 7.218, "b": 4.167, "c": 8.249, "beta": 106.95}, "sites": [["Rb", "1a", 0, 0, 0], ["Rb", "1e", 0.5, 0.5, 0], ["Tm", "1f", 0, 0.5, 0.5], ["Y", "1g", 0.5, 0, 0.5], ["Se", "2m", 0.2284, 0, 0.6955], ["Se", "2n", 0.2641, 0.5, 0.303]], "relaxed_in": "r²SCAN+rVV10", "starting_structure": "a calculated one from the Alexandria database"}, "values": {"electron_mass_mₑ": 0.54, "electron_masses_by_direction_mₑ": {"along b": 0.48, "at 4° from a": 0.5, "at 4° from the normal to the ab plane": 0.7}, "electron_density_of_states_mass_mₑ": 1.1, "effective_density_of_conduction_states_at_300_K_per_cm3": 3e+19, "conduction_bottom_at": "zone-boundary point k = (0.5, 0.5, −0.5)", "distance_to_the_next_conduction_band_eV": 0.01, "hole_mass_mₑ": 0.71, "hole_masses_by_direction_mₑ": {"along b": 0.51, "along a": 0.51, "normal to the ab plane": 3.5}, "hole_density_of_states_mass_mₑ": 1.4, "effective_density_of_valence_states_at_300_K_per_cm3": 4.4e+19, "valence_top_at": "Γ", "distance_to_the_next_valence_band_eV": 0.0}, "ground_state": {"method": "r²SCAN+rVV10", "program": "our DFT code", "energy_above_hull_meV_per_atom": 1, "magnetic_order_without_4f_moments": "none"}, "notes_on_the_results": {"notes": ["The conduction band comes within 0.02 eV of its bottom at Γ too.", "Two bands meet at the valence top, to within 5 meV."]}, "run_times": {"this_property": ["Our DFT code, r²SCAN+rVV10 single point with band energies (8 atoms, 36 k-points, bands at 64 k-points): 40 s on 4 vCPUs (Intel Xeon).", "Our DFT code, r²SCAN+rVV10 single point with band energies, 5 runs (8 atoms, 36 k-points): from 16 s (bands at 135 k-points) to 26 s (bands at 320 k-points) on 16 vCPUs (Intel Xeon), summing to 1.7 min.", "BoltzTraP2, band interpolation and Boltzmann transport (8 atoms, 5 bands, 704 irreducible k-points): 26 s on 4 vCPUs (AMD EPYC).", "Together these used 31 vCPU-minutes."]}}